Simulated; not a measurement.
{"formula": "MnN", "space_group": "Fm-3m", "property": "magnetic moments under pressure", "method": {"name": "r²SCAN, from cells of slightly less and more volume with the shape and atoms relaxed, at 0 K", "program": "dft", "known_error": "In our tests of r²SCAN on three strongly magnetic metals, the net moment's fall with pressure was within 12% of the measured one in two of them, but three times too small in YFe₂, and in 29 crystals whose d ln m/d ln V was 1 or more, another meta-GGA found no magnetic order in half, and typically differed by a factor of two in the rest."}, "notes": ["r²SCAN can give V, Cr or Mn moments that are too large, or that the real metal lacks, and may then make it far too soft. In one test, on ten metals in which a third or more of the atoms were of those elements and had at least 1 μB, three bulk moduli were 24 to 43% below the measured ones, and the rest within 18%.", "The remaining notes are on the crystal's structure and ground state.", "r²SCAN can give a metal moments that are too large, or that the real one lacks, and can choose the wrong order.", "r²SCAN's large moments on Mn made several metals' volumes over 5% too large in our tests."], "caution": "The crystal's structure or ground state is in some doubt; see the notes after the results.", "structure": {"cell": {"a": 4.188}, "sites": [["Mn", "4a", 0, 0, 0], ["N", "4b", 0.5, 0.5, 0.5]], "relaxed_in": "r²SCAN", "starting_structure": "a calculated one from the Materials Project"}, "values": {"log_moment_slope_with_log_volume": 0.71, "hydrostatic_bulk_modulus_GPa": 201}, "measured": ["Measured on MnN (I4/mmm): bulk modulus 173 GPa (powder, X-ray diffraction in a diamond anvil cell)."], "ground_state": {"method": "r²SCAN", "program": "dft", "energy_above_hull_meV_per_atom": 0, "magnetic_order": "antiferromagnetic"}, "notes_on_the_results": {"notes": ["With 2% less and more volume (steps of 0.02 in ln V), and the shape and atoms relaxed, in the same magnetic order, the pressure changes by +4.34 and −3.70 GPa, which is a bulk modulus of 201 GPa.", "The integral of the spin density's size, which is 1.93 μB per atom, changes by −1.32% when squeezed and by +1.50% when stretched, so d ln m/d ln V is 0.71.", "The remaining notes are on the crystal's structure and ground state.", "In its magnetic order, a distortion strains the crystal by up to 1.0%, which is averaged out in the structure that is given."]}, "run_times": {"this_property": ["r²SCAN relaxation in a fixed cell, 7 runs (4 atoms, 5,324 k-points, spin-polarised, 1 step): 6 to 16 s each on 16 vCPUs (AMD EPYC), summing to 54 s."]}}